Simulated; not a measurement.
{"formula": "Li3Ti2V2O8", "space_group": "C2/m", "property": "altermagnetism and spin splitting", "method": {"name": "r²SCAN+U (U = 1.4 eV on Ti and 1 eV on V)", "program": "dft", "known_error": "Its classing of a given order agreed with a second analysis for all 137 antiferromagnets in our tests, so it is as sure as the calculated order and structure."}, "notes": ["These values belong to the calculated collinear order, which may well not be the real one, and another order would have others.", "The remaining notes are on the crystal's structure and ground state.", "In our tests on oxides, the gap in r²SCAN with a U missed measured ones by 0.5 eV on average, and was about as often too wide as too narrow.", "r²SCAN+U can choose the wrong magnetic order, or give one to a crystal that really has none."], "values": {"is_altermagnet": false, "largest_spin_moment_within_a_sphere_μB": 1.94}, "structure": {"cell": {"a": 10.205, "b": 5.916, "c": 5.952, "beta": 125.9}, "sites": [["Li", "2a", 0, 0, 0], ["Li", "4f", 0.25, 0.25, 0.5], ["Ti", "4e", 0.25, 0.25, 0], ["V", "2b", 0, 0.5, 0], ["V", "2d", 0, 0.5, 0.5], ["O", "4i", 0.2495, 0, 0.2283], ["O", "4i", 0.2533, 0, 0.7797], ["O", "8j", 0.0116, 0.2676, 0.7747]], "relaxed_in": "r²SCAN+U (U = 1.4 eV on Ti and 1 eV on V)", "starting_structure": "a calculated one from the Materials Project"}, "ground_state": {"method": "r²SCAN+U", "program": "dft", "energy_above_hull_meV_per_atom": 62, "magnetic_order": "antiferromagnetic"}, "notes_on_the_results": {"notes": ["In the calculated order, spins are opposed in all of the V1–V2 pairs at 2.98 Å. An element's sites are numbered as they come in the structure. The real crystal's pattern can be another.", "It isn't an altermagnet, since a translation takes one spin's atoms to the other's, which makes the two spins' bands the same at every k-point. None of the orders that were searched is one."]}}